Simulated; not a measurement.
{"formula": "Sr2Pd9Sn4", "space_group": "P-3m1", "property": "orbital make-up of the electronic states", "method": {"name": "r²SCAN, with Löwdin's projections of the states", "program": "our DFT code", "known_error": "In our tests on 61 crystals, our DFT code and VASP agreed within 0.05 eV on a centre and 1 point on a share nine times in ten, but another choice of orbitals often changes a share by 10 to 60% of itself, and typically moves a centre by 0.1 eV, or by 0.3 for an early metal's d and 0.7 for a metal's p."}, "notes": ["Our DFT code projects the states on free atoms' orbitals, made orthogonal by Löwdin's method, and our own script averages over energy, so counts and shares are approximate.", "A shell's centre is the mean energy of the middle 80% of its filled states, over all its element's atoms, and its marks are the means around their 10% and 90% points. Its count includes its share of the bonds, so a formally empty shell has one too.", "Energies are from the Fermi level, and states are counted down to −12 eV, or −17 for Sn 5s and Sn 5p. A shell may have gaps between its marks, so its centre is a mean and needn't be a level. Weight in a distant band can pull a mark far out, and the centre too.", "Densities of states are of both spins, and are converged to about 5%, except beside narrow peaks and in dips. Those at the Fermi level are averaged over about 0.1 eV, so beside a steep edge they take in its tail.", "The rest of the states lies in shells that aren't named, such as most elements' outer s, or in no orbital, as between the atoms. Most metals' empty p shells aren't projected on, so their neighbours' counts and shares take in part of that weight.", "The empty d shell of Sr is projected on for the shares, and not for the counts.", "The d shell of Sr is wide enough to take in part of the neighbours' states, so its weight at the Fermi level can be too high.", "These states are calculated without spin–orbit coupling, which would split Sn 5p."], "structure": {"cell": {"a": 4.517, "c": 17.334}, "sites": [["Sr", "2d", "1/3", "2/3", 0.256], ["Pd", "1a", 0, 0, 0], ["Pd", "2c", 0, 0, 0.1534], ["Pd", "2c", 0, 0, 0.3741], ["Pd", "2d", "1/3", "2/3", 0.0611], ["Pd", "2d", "1/3", "2/3", 0.4485], ["Sn", "2d", "1/3", "2/3", 0.6001], ["Sn", "2d", "1/3", "2/3", 0.8984]], "relaxed_in": "r²SCAN", "starting_structure": "a calculated one from the Alexandria database"}, "values": {"filled_shells": {"Pd 4d": {"electrons_per_atom": 9.4, "centre_eV": -3.01, "lower_mark_eV": -4.6, "upper_mark_eV": -1.6}, "Sn 5s": {"electrons_per_atom": 1.4, "centre_eV": -7.92, "lower_mark_eV": -9.1, "upper_mark_eV": -2.1}, "Sn 5p": {"electrons_per_atom": 2.8, "centre_eV": -3.35, "lower_mark_eV": -5.3, "upper_mark_eV": -0.5}}, "states_at_the_fermi_level_per_eV_per_atom": 0.44, "mean_states_per_eV_per_atom_in_ranges_from_the_fermi_level": {"−1.5 to 0 eV": 0.47, "−0.3 to 0 eV": 0.45, "0 to 0.3 eV": 0.41, "0 to 1.5 eV": 0.44}, "shares_at_the_fermi_level_percent": {"Pd 4d": 38, "Sn 5p": 32, "Sr 4d": 11, "Sn 5s": 4, "the rest": 16}, "states_at_the_fermi_level_per_eV_per_atom_of_its_element": {"Sr 4d": 0.37, "Pd 4d": 0.28, "Sn 5s": 0.061, "Sn 5p": 0.52}}, "ground_state": {"method": "r²SCAN", "program": "our DFT code", "energy_above_hull_meV_per_atom": 87, "magnetic_order": "none"}, "notes_on_the_results": {"notes": ["Within 1.5 eV of the Fermi level the density of states, per eV and atom and averaged over about 0.1 eV, is highest (1.14) at the lower end of that range. Within 1.5 eV of the Fermi level it is lowest (0.33) at −0.95 eV."]}, "run_times": {"this_property": ["Our DFT code, r²SCAN single point with density of states, 2 runs (15 atoms, 243 k-points, 1,156-point k-mesh for the density of states): 23 to 84 s each on 16 vCPUs.", "Of these, the runs added for the analysis of the shells (methods run: r²SCAN) used 6.1 vCPU-minutes.", "Of these, the runs added for the analysis of the Fermi level (methods run: r²SCAN) used 22 vCPU-minutes.", "A calculation may also rest on runs that weren't added for it."]}}